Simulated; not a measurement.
{"formula": "Cs3Al2Bi3", "space_group": "P2_1/m", "property": "refractive index and optical absorption", "method": {"name": "r²SCAN+rVV10 by independent particles, moved to HSE06's gap, without excitons, local fields, phonons or spin–orbit coupling", "program": "dft", "known_error": "In our test on PbTe, whose gap spin–orbit coupling nearly closes, this method falsely made it a solar cell of 28% efficiency."}, "notes": ["If p, d or f levels of Bi form a band edge, spin–orbit coupling mixes them, which can brighten a weak or forbidden transition, though not one that parity forbids, and can shrink the spread between polarisations.", "The onsets share the error of HSE06's gap. In our tests on 56 compounds of Tl, Pb or Bi, HSE06 without spin–orbit coupling missed the measured gap by 0.5 eV on average, and was usually too wide.", "Coordinates of k are in the reciprocal axes of the conventional cell.", "The remaining notes are on the crystal's structure and ground state.", "The ground state's two gaps alone don't show whether spin–orbit coupling has inverted the bands.", "Without spin–orbit coupling, the gap in r²SCAN+rVV10 of a compound of Pb, Bi or Po can be far wider than the real one, as it is in PbTe and Bi₂Te₃.", "With spin–orbit coupling a gap in r²SCAN+rVV10 is usually too narrow, unless the bands are inverted, so it needn't be nearer the real one than the gap without."], "caution": "Some of these results are doubtful; see the notes after them.", "values": {"refractive_index_at_long_wavelengths": 3.11, "electronic_permittivity": 9.64, "refractive_index_at_589_nm": 3.8, "refractive_index_at_589_nm_by_polarisation": {"at 15° from c": 3.51, "at 34° from a": 3.71, "along b": 4.18}, "birefringence_at_long_wavelengths": 0.319, "birefringence_at_589_nm": 0.672, "abbe_number": null, "onset_of_direct_absorption_at_1_per_μm_eV": 1.1, "onset_above_band_gap_eV": 0.04, "onset_of_direct_absorption_at_10_per_μm_eV": 1.92, "direct_absorption_at_589_nm_per_μm": 16, "efficiency_of_an_ideal_solar_cell_0.5_μm_thick_by_direct_absorption_percent": 30.5}, "structure": {"cell": {"a": 8.665, "b": 6.495, "c": 11.852, "beta": 109.6}, "sites": [["Cs", "2e", 0.0384, 0.25, 0.146], ["Cs", "2e", 0.3496, 0.25, 0.9393], ["Cs", "2e", 0.9579, 0.25, 0.5964], ["Al", "4f", 0.4863, 0.0013, 0.3461], ["Bi", "2e", 0.3106, 0.25, 0.4631], ["Bi", "2e", 0.6845, 0.25, 0.2655], ["Bi", "2e", 0.7245, 0.25, 0.8275]], "relaxed_in": "r²SCAN+rVV10", "starting_structure": "a guess, made by putting other elements into another crystal's structure, and relaxing or resizing it with learned potentials"}, "ground_state": {"method": "r²SCAN+rVV10", "program": "dft", "energy_above_hull_meV_per_atom": 0, "magnetic_order": "none"}, "notes_on_the_results": {"notes": ["Spin–orbit coupling takes much of HSE06's gap, so this spectrum, which lacks it, may be far from the real one.", "Every transition is moved up by 0.22 eV, which makes the least direct gap 1.06 eV, as in HSE06. That is also its band gap.", "The transition across r²SCAN+rVV10's least direct gap, at the zone-boundary point k = (0.5, 0, 0), is weak: its Kane energy 2|p|²/m is 0.50 eV, as a mean over polarisations. The first transition at that point whose mean Kane energy is 1 eV or more lies 1.69 eV higher.", "Some polarisation reaches 1 per μm at 1.06 eV, and at 1.65 eV all of them do, a spread of 0.59 eV. The first polarisation lies along b and the last perpendicular to the bc plane, 90° apart.", "Up to 8 eV, the mean ε₂, smoothed by 0.1 eV, has a peak of 13 at 3.3 eV.", "Light of 589 nm lies above the direct gap, so the index there is the real part of a complex one, which we haven't tested and which can change fast with the wavelength. The mean index rises by 0.0370 from 656 to 486 nm, for an Abbe number of 75.8, which doesn't count, since the crystal absorbs at or near those wavelengths.", "Sunlight (AM1.5G) offers 45.4 mA/cm² above the band gap of 1.06 eV, of which a film 500 nm thick on a mirror, with no reflection at its front, absorbs 43.4. With only the radiative loss of a perfect absorber with that gap, a film's efficiency would be 30.5%.", "Spin–orbit coupling, which is left out, narrows the least direct gap by 0.45 eV, and may move the onsets by as much. A solar cell's efficiency could be far from this one.", "Spin–orbit coupling may invert these bands, which would make this spectrum's edge false."]}, "run_times": {"this_property": ["HSE06 single point with band energies (16 atoms, 24 k-points, bands at 9 k-points): 97 s on 32 vCPUs (Intel Xeon).", "r²SCAN+rVV10 single point with independent-particle optics (16 atoms, 60 k-points, 30-point k-mesh for the optics, 183 bands, k·p interpolation between the k-points): 81 s on 16 vCPUs (Intel Xeon).", "r²SCAN+rVV10 single point with independent-particle optics (16 atoms, 60 k-points, 1 k-point for the optics, 29 empty bands): 14 s on 16 vCPUs (AMD EPYC).", "Together these used 77 vCPU-minutes."]}}